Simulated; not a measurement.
{"formula": "LaScSi4", "space_group": "Pbam", "property": "optical response and colour of a metal", "method": {"name": "r²SCAN", "program": "dft", "known_error": "In our tests on 21 metals, its reflectance near 633 nm missed the measured one by 4 percentage points in the median, but by 19 to 28 in copper, TiN and AuAl₂, and in an earlier test by 38 in VN."}, "notes": ["The spectrum is that of independent particles, without local fields or spin–orbit coupling. The free electrons' damping isn't calculated, but taken as 0.1 eV. The transitions between bands are smeared by 0.1 eV, and their lifetimes, which would smooth peaks and dips, are left out.", "A reflectance is a flat surface's at normal incidence, and the colour is that of its mirror reflection in daylight. They and ε are means over polarisations. The film is free-standing and has that mean ε, and the sunlight is AM1.5G. The sphere is far smaller than the wavelength, and a value for a range is a mean over photon energy.", "r²SCAN misplaces the f levels of La, so the transitions from or to them are unreliable.", "The lowest plasmon is taken as the first energy at which ε₁ rises through zero with an ε₂ under 2, or under 5 if that zero is sharp. The strongest peak of energy loss can lie far higher. Over 8 eV ε₁ often grazes zero, so the plasmon can be many eV wide, and another zero could have counted. Its energy hasn't been tested against measurement."], "values": {"unscreened_plasma_energy_of_free_electrons_eV": 2.98, "least_unscreened_plasma_energy_over_polarisations_eV": 2.32, "polarisation_of_plasmon_and_onset": "along b", "lowest_plasmon_eV": 14.98, "interband_onset_eV": null, "reflectance_percent": {"450 nm": 54, "550 nm": 61, "633 nm": 62, "650 nm": 62}, "permittivity_at_633_nm": {"ε1": -7.7, "ε2": 23}, "interband_ε2": {"0.5 eV": 111, "0.75 eV": 65, "1 eV": 42, "1.25 eV": 38, "1.5 eV": 33, "2 eV": 23, "3 eV": 13, "5 eV": 8.5}, "plasmonic_quality_−ε1/ε2_at_633_nm": 0.33, "colour_CIELAB": {"L*": 82, "a*": 0, "b*": 5, "C*": 5}, "sunlight_absorbed_by_an_opaque_piece_percent": 36, "daylight_through_a_10_nm_film_percent": 22, "width_of_hyperbolic_range_eV": 0.0, "absorption_of_a_small_sphere_in_water_um2_per_um3": {"400 to 700 nm": 16, "700 to 1350 nm": 4.2}, "mean_interband_ε2_from_800_to_2500_nm": 52}, "structure": {"cell": {"a": 7.7, "b": 15.23, "c": 4}, "sites": [["La", "4g", 0.124, 0.1523, 0], ["Sc", "4g", 0.1301, 0.4125, 0], ["Si", "4h", 0.0245, 0.6926, 0.5], ["Si", "4h", 0.1234, 0.9543, 0.5], ["Si", "4h", 0.1268, 0.5462, 0.5], ["Si", "4h", 0.2191, 0.8061, 0.5]], "relaxed_in": "r²SCAN", "starting_structure": "a calculated one from the Alexandria database"}, "ground_state": {"method": "r²SCAN", "program": "dft", "energy_above_hull_meV_per_atom": 87, "magnetic_order": "none"}, "notes_on_the_results": {"notes": ["The free electrons' plasma energy is 2.98 eV (3.2 along a, 3.3 along b and 2.3 along c). The plasmon is given for light polarised along b, where the crystal conducts best. With the transitions between bands, the lowest plasmon lies at 14.98 eV, where that polarisation's ε₁ rises through zero and ε₂, with the free electrons' part, is 0.19.", "For light polarised along b, the ε₂ of the transitions between bands is already over 1 at 0.3 eV, the lowest energy that is looked at, so no onset is given. A clear window, in which it stays under 1 just above the plasmon, is looked for only where the plasmon lies under 5 eV.", "At 633 nm, by axis, ε is −8.9 + 24i along a, −11 + 30i along b and −3.2 + 17i along c. Depending on the polarisation, it reflects 64% along a, 67% along b and 55% along c, a contrast of 12 points.", "The absorption of a small sphere of it in water has no strong, clear peak between 0.5 and 5 eV, but rises to 57 μm² per μm³ by 5 eV. The sphere's plasmon needs ε₁ near −3.5 and a small ε₂.", "From 4.73 eV to 5.71 eV, ε₁ is negative for one polarisation and positive for another, and that is the widest of several such stretches. But to count as hyperbolic it has to be larger in size than ε₂ in both, and no such range is 0.05 eV wide. Within that stretch it comes nearest at 5.00 eV, where ε is −5.2 + 9.1i along a, −5.1 + 8.2i along b and 0.82 + 8.0i along c."]}, "run_times": {"this_property": ["r²SCAN single point with independent-particle optics (24 atoms, 128 k-points, 64-point k-mesh for the optics, 281 bands, k·p interpolation between the k-points): 65 s on 16 vCPUs (AMD EPYC)."]}}